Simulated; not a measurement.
{"formula": "BaSnTe2", "space_group": "P2_1/c", "property": "large polarons", "method": {"name": "r²SCAN+rVV10, by Fröhlich's model and Feynman's solution of it, from the band masses, the Born charges and the vibrations at Γ, with the response to a field in r²SCAN", "program": "dft", "known_error": "In our tests on six simple semiconductors and halides, the electrons' coupling lay within 20% of the value that follows from measurements in five (listed by Devreese, arXiv:cond-mat/0004497) and was half of it in CuCl (whose measured phonon we took from memory), and holes, edges of d or f bands and compounds of Pb, Bi or Po weren't tested."}, "notes": ["Spin–orbit coupling is left out. Where an edge is made of the levels of Sn or Te, other than s levels, it can change that carrier's mass severalfold, and the other values change with the mass.", "Masses are in electron masses, at the polar phonons' energy from each band edge, and α is the Fröhlich coupling. The model leaves out short-range forces, which can trap a carrier whatever its α.", "Here k is in the reciprocal vectors of the cell that is given.", "The remaining notes are on the crystal's structure and ground state.", "The gap in r²SCAN+rVV10 is typically 20 to 30% too narrow, by our tests."], "caution": "Some of these results are doubtful; see the notes after them.", "structure": {"cell": {"a": 6.802, "b": 12.942, "c": 6.847, "beta": 98.03}, "sites": [["Ba", "4e", 0.1082, 0.1045, 0.2879], ["Sn", "4e", 0.5773, 0.135, 0.8346], ["Te", "4e", 0.1495, 0.1306, 0.7961], ["Te", "4e", 0.3848, 0.6433, 0.0989]], "relaxed_in": "r²SCAN+rVV10", "starting_structure": "a guess, made by putting other elements into another crystal's structure, and relaxing or resizing it with learned potentials"}, "values": {"electron_frohlich_coupling": null, "electron_polaron_binding_meV": null, "electron_polaron_mass_m_e": null, "hole_frohlich_coupling": null, "hole_polaron_binding_meV": null, "hole_polaron_mass_m_e": null, "mean_longitudinal_polar_phonon_meV": null}, "ground_state": {"method": "r²SCAN+rVV10", "program": "dft", "energy_above_hull_meV_per_atom": 24, "magnetic_order": "none"}, "notes_on_the_results": {"notes": ["A polar vibration is so soft that the coupling depends on small errors in the forces. The lowest polar one lies at 21 cm⁻¹, and its kinetic energy is 43% Te, 42% Ba and 14% Sn. Adding (2.5 meV)² to the square of each vibration's energy changes the coupling by more than our limit of 8%.", "ε∞ is 9.29 and ε₀ is 17.7, and 1/ε∞ − 1/ε₀, as a mean over directions, is 0.0511. The longitudinal polar modes that screen most lie between 7 and 19 meV. Of all this, only ε∞ counts as a value.", "Electrons, at a point near k = (0.49, 0, −0.45): the conductivity mass is 0.31, and α uses ⟨√m⟩² = 0.37. Summed over the polar modes, α is 1.06, and with a mean phonon of 13 meV the length √(ħ/2mω) is 27.9 Å. The polaron is bound by 14.2 meV, and its mass is 0.40. With the band's anisotropy, the coupling is taken to add to the polaron's mass as α = 1.33 would in a round band. By direction and band, the masses run from about 0.16 to 1.5 or more, so one mass stands for them only roughly. None of these numbers for the electrons counts as a value, since they rest on that soft vibration.", "Holes, at a point near k = (0.21, 0.09, 0.39): the conductivity mass is 0.57, and α uses ⟨√m⟩² = 0.78. Summed over the polar modes, α is 1.54, and with a mean phonon of 13 meV the length √(ħ/2mω) is 19.3 Å. The polaron is bound by 20.6 meV, and its mass is 0.85. With the band's anisotropy, the coupling is taken to add to the polaron's mass as α = 2.08 would in a round band. By direction and band, the masses run from about 0.24 to 3.2 or more, so one mass stands for them only roughly. Another valley at a point near k = (0, 0.39, 0), 0.07 eV further from the gap, is left out. None of these numbers for the holes counts as a value, since they rest on that soft vibration.", "The remaining notes are on the crystal's structure and ground state.", "The crystal's relaxation moved far from the starting structure."]}, "run_times": {"this_property": ["r²SCAN+rVV10 finite-difference Γ-point phonons with their ground state (16 atoms, 36 k-points): 1.8 min on 16 vCPUs (AMD EPYC).", "r²SCAN DFPT permittivity and Born charges with their ground state (16 atoms, 36 k-points, 256-point k-mesh for the density and further k-points of its own for the field's response): 14 min on 16 vCPUs (Intel Xeon).", "r²SCAN+rVV10 single point with band energies, 4 runs (16 atoms, 16 k-points): from 7 s (bands at 14 k-points) to 63 s (bands at 393 k-points) on 16 vCPUs (AMD EPYC), summing to 2.0 min.", "r²SCAN+rVV10 single point with band energies, 4 runs (16 atoms, 16 k-points): from 13 s (bands at 1 k-point) to 17 s (bands at 6 k-points) on 4 vCPUs (AMD EPYC), summing to 61 s.", "Together these used 4.7 vCPU-hours."]}}